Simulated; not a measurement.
{"formula": "PbF2", "space_group": "Fm-3m", "property": "relaxed structure and ground state", "method": {"name": "r²SCAN+D3", "program": "dft", "in_general": "The crystal is relaxed with density functional theory in a plane-wave PAW code, using r²SCAN+D3, with spin. That is r²SCAN, a meta-GGA functional, with the D3(BJ) correction for dispersion forces. DFT starts from a learned potential's guess (PET-MAD or PET-OMat) where that lies near the starting structure, and from the starting structure too where the guess goes far. A few collinear magnetic orders are tried wherever a moment survives, and the relaxation keeps the starting symmetry unless such an order lowers it. All this is at 0 K, for perfectly ordered crystals, without zero-point energy, spin–orbit coupling or a Hubbard U. D3 adds an attraction between pairs of atoms, whose strength goes by their elements and their numbers of neighbours. It is used with Becke–Johnson damping and without its three-body term. D4 has one, but its pair terms differ too, since they depend on charges and have other fitted numbers. In the binding between layers, chains or molecules, that difference outweighed the triples in about half of 38 crystals that we compared. For some elements the pairs' strength can change abruptly with the number of neighbours, which put steps of up to 75 meV per atom in the energies of their measured crystals as we scaled the cells. Such steps turned up with Cr, Mn, Fe, Co, Ni, Ge, Mo, Tc, Ru, Pd, In, Sn, W, Re, Tl and Pb, though seldom with some of them.", "caveats": ["Spin–orbit coupling, which is left out, may narrow this gap. In our tests on 186 insulators with lead, pooled over methods from PBE and r²SCAN to hybrids and G₀W₀, it took 0.3 eV off the gap in the median, and up to 1.4."]}, "notes": ["The dispersion term of r²SCAN+D3 can change abruptly with an atom's number of neighbours. As we scaled measured crystals' cells, this put steps of up to 6 meV per atom in the energies of some with Pb. We didn't check this crystal or its elements' references for such a step. One could make its cell and energy wrong."], "structure": {"cell": {"a": 5.904}, "sites": [["Pb", "4a", 0, 0, 0], ["F", "8c", 0.25, 0.25, 0.25]], "relaxed_in": "r²SCAN+D3", "starting_structure": "a measured one from the Crystallography Open Database", "before_relaxation": {"space_group": "Fm-3m", "cell": {"a": 5.94}, "sites": [["Pb", "4a", 0, 0, 0], ["F", "8c", 0.25, 0.25, 0.25]]}}, "values": {"volume_Å3_per_atom": 17.15, "density_g_per_cm3": 7.92, "formation_energy_eV_per_atom": -2.565, "band_gap_eV": 4.93, "least_direct_gap_eV": 5.07, "magnetic_order": "none"}, "measured": ["Measured at an unlisted temperature: a = 5.940 Å (Achary and Tyagi, Powder Diffraction, 2005; COD 9014557). The relaxed volume is 1.8% smaller."], "notes_on_the_results": {"notes": ["Relaxed PbF₂: space group Fm-3m, 3 atoms in the primitive cell, 17.15 Å³ per atom, 7.92 g/cm³", "Neighbours: Pb has 8 F at 2.56 Å [PbF₈ cube]. F has 4 Pb at 2.56 Å.", "Formation energy: −2.565 eV per atom, from fcc Pb (space group Fm-3m) and F₂ molecules.", "Magnetism: no moments survive from a start with parallel spins.", "Band gap (r²SCAN+D3): 4.93 eV, indirect, from W to X. The least direct gap is 5.07 eV, at X. Spin–orbit coupling, which is left out, may narrow this gap. In our tests on 186 insulators with lead, pooled over methods from PBE and r²SCAN to hybrids and G₀W₀, it took 0.3 eV off the gap in the median, and up to 1.4."]}, "run_times": {"this_calculation": ["r²SCAN+D3 single point (3 atoms, 6×6×6 k-mesh, spin-polarised): 2 s on 4 vCPUs (Intel Xeon).", "r²SCAN+D3 relaxation, 2 runs (3 atoms): 2 s (9×9×9 k-mesh, 2 steps) and 6 s (6×6×6 k-mesh, 7 steps) on 4 vCPUs (Intel Xeon).", "r²SCAN+D3 single point with band energies, 2 runs (3 atoms, 6×6×6 k-mesh): 1 s (bands at 47 k-points) and 2 s (bands at 9 k-points) on 4 vCPUs (Intel Xeon).", "s-dftd3, D3 dispersion energies at several volumes (3 atoms): 1 s on 4 vCPUs (AMD EPYC).", "Together these used 56 vCPU-seconds."]}}